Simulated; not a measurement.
{"formula": "Cd2TeS", "space_group": "R3m", "property": "band gap under pressure", "method": {"name": "r²SCAN+rVV10, from cells of slightly less and more volume with the shape and atoms relaxed, at 0 K", "program": "dft", "known_error": "In our tests of r²SCAN on nine mostly stiff crystals without moments, the gap's dE/d ln V was on average 1.0 eV from the measured one and its dE/dP 7 meV per GPa, though a soft crystal's error per GPa can be many times that."}, "notes": ["The remaining notes are on the crystal's structure and ground state.", "The ground state's two gaps alone don't show whether spin–orbit coupling has inverted the bands.", "With spin–orbit coupling a gap in r²SCAN+rVV10 is usually too narrow, unless the bands are inverted, so it needn't be nearer the real one than the gap without."], "caution": "Some of these results are doubtful; see the notes after them.", "values": {"gap_slope_with_pressure_meV_per_GPa": 14.4, "gap_slope_with_log_volume_eV": -0.72, "least_direct_gap_slope_with_log_volume_eV": -0.72, "hydrostatic_bulk_modulus_GPa": 50.1}, "structure": {"cell": {"a": 4.365, "c": 21.5}, "sites": [["Cd", "3a", 0, 0, 0], ["Cd", "3a", 0, 0, 0.4827], ["Te", "3a", 0, 0, 0.6138], ["S", "3a", 0, 0, 0.1175]], "relaxed_in": "r²SCAN+rVV10", "starting_structure": "a calculated one from the Alexandria database"}, "ground_state": {"method": "r²SCAN+rVV10", "program": "dft", "energy_above_hull_meV_per_atom": 52, "band_gap_eV": 0.42, "band_gap_with_spin_orbit_eV": 0.17, "magnetic_order": "none"}, "notes_on_the_results": {"notes": ["With 2% less and more volume (steps of 0.02 in ln V), and the shape and atoms relaxed, the pressure changes by +1.04 and −0.96 GPa, which is a bulk modulus of 50.1 GPa. Each 1% of volume changes a by 0.35% and c by 0.31%.", "The r²SCAN+rVV10 gap changes by +13 meV when squeezed and by −16 meV when stretched, so dE/d ln V is −0.72 eV and dE/dP is 14.4 meV per GPa.", "The gap stays direct, so the least direct gap has nearly the same slope.", "A slope of under 1 eV in the volume is within the method's error, so even its sign is unsure.", "Spin–orbit coupling more than halves the gap in r²SCAN+rVV10, so these values, which leave it out, may be far off.", "The remaining notes are on the crystal's structure and ground state.", "Another structure of this formula, one from Alexandria in space group I-42d, lies 33 meV per atom below the crystal.", "In r²SCAN+rVV10, a gap as narrow as this crystal's is often half the real one, or less."]}, "run_times": {"this_property": ["r²SCAN+rVV10 relaxation in a fixed cell, 5 runs (4 atoms, 392 k-points): from 11 s (1 step) to 22 s (4 steps) on 4 vCPUs (AMD EPYC), summing to 84 s.", "r²SCAN+rVV10 single point with band energies, 3 runs (4 atoms, 196 k-points, bands at 39 k-points): 10 to 12 s each on 4 vCPUs (AMD EPYC), summing to 33 s.", "Together these used 7.8 vCPU-minutes."]}}